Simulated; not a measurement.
{"formula": "V5Mn4Pd", "space_group": "P4/mmm", "property": "relaxed structure and formation energy", "method": {"name": "r²SCAN", "program": "dft", "known_error": "On magnetic metals in our tests, it missed measured formation enthalpies by 0.08 eV per atom and volumes by 2% on average. Its competing phases and elements may have used any of our builds. Put on one zero, their energies agreed within 0.13 meV per atom in nine of ten, but about one magnetic run in fifty ended in another state."}, "notes": ["A learned potential took the relaxation's first steps, and DFT finished it. No distortion of lower symmetry was looked for, except any that an order of spins or orbitals brings, so the crystal may be unstable against one.", "The hull is built from a list of measured and predicted phases of these elements, in the same method. Most of those were relaxed by a learned potential and then loosely by DFT, which in a few left the potential's cell as it was.", "In our tests the cohesive energies of 22 transition metals missed by 0.4 eV per atom on average, and a compound carries its elements' errors in proportion.", "The states at the Fermi level are averaged over about 0.1 eV.", "A label such as V1 counts that element's sites, in the structure's order.", "The formation energy is relative to bcc V, antiferromagnetic δ-Mn (lower in r²SCAN than its usual form) and fcc Pd (ferromagnetic in r²SCAN, unlike the real metal; the moments lower that metal by about 10 meV per Pd atom).", "Our list of phases has no other structure of this formula, so none was compared.", "r²SCAN can give a metal moments that are too large, or that the real one lacks, and can choose the wrong order.", "r²SCAN's large moments on V made several metals' volumes over 5% too large in our tests."], "values": {"formation_energy_eV_per_atom": -0.183, "energy_above_hull_meV_per_atom": 64, "cohesive_energy_eV_per_atom": 4.22, "band_gap_eV": 0.0, "states_at_fermi_level_per_eV_per_atom": 0.74, "unenhanced_sommerfeld_coefficient_mJ_per_K2_per_mol_of_atoms": 1.75, "density_g_per_cm3": 7.09, "volume_Å3_per_atom": 13.6, "magnetic_order": "ferrimagnetic", "kind_of_order_is_decided_in_this_method": true, "net_moment_μB_per_formula_unit": 1.12, "dimensions_of_bonding": 3, "is_polar": false, "nearest_neighbours_Å": {"V–Mn": 2.57, "V–Pd": 2.72}, "neighbours": {"V1": "8 Mn at 2.58 Å and 6 V (4 at 2.97 and 2 at 3.00 Å)", "V2": "8 Mn (4 at 2.57 and 4 at 2.58 Å) and 6 V (4 at 2.97, 1 at 2.99 and 1 at 3.00 Å)", "V3": "4 Mn at 2.58 Å, 4 Pd at 2.72 Å and 5 V (4 at 2.97 and 1 at 2.99 Å)", "Mn1": "8 V at 2.58 Å and 6 Mn (4 at 2.97 and 2 at 2.99 Å)", "Mn2": "8 V (4 at 2.57 and 4 at 2.58 Å) and 5 Mn (4 at 2.97 and 1 at 2.99 Å)", "Pd": "8 V at 2.72 Å and 4 Pd at 2.97 Å"}, "shortest_distances_of_other_pairs_Å": {"Mn–Pd": 3.23}, "lowest_mixture_of_other_formulas": [{"formula": "VMn", "space_group": "Pm-3m", "share_of_atoms": 0.629, "formation_energy_eV_per_atom": -0.224, "structure_is_from": "the Materials Project"}, {"formula": "V13Pd", "space_group": "P-1", "share_of_atoms": 0.2, "formation_energy_eV_per_atom": -0.068, "structure_is_from": "our own calculations"}, {"formula": "MnPd", "space_group": "P4/mmm", "share_of_atoms": 0.171, "formation_energy_eV_per_atom": -0.544, "structure_is_from": "the Materials Project"}], "energy_above_that_mixture_meV_per_atom": 64}, "structure": {"cell": {"a": 2.968, "c": 15.441}, "sites": [["V", "1a", 0, 0, 0], ["V", "2g", 0, 0, 0.1943], ["V", "2g", 0, 0, 0.3879], ["Mn", "2h", 0.5, 0.5, 0.0968], ["Mn", "2h", 0.5, 0.5, 0.2905], ["Pd", "1d", 0.5, 0.5, 0.5]], "relaxed_in": "r²SCAN", "before_relaxation": {"source": "a calculated one from the Alexandria database", "space_group": "P4/mmm", "cell": {"a": 2.848, "c": 15.324}, "sites": [["V", "1a", 0, 0, 0], ["V", "2g", 0, 0, 0.1881], ["V", "2g", 0, 0, 0.3758], ["Mn", "2h", 0.5, 0.5, 0.0941], ["Mn", "2h", 0.5, 0.5, 0.2825], ["Pd", "1d", 0.5, 0.5, 0.5]]}}, "run_times": {"relaxation_and_ground_state": ["The learned potential PET-OMat, first guess at the structure, which DFT may not use (10 atoms): 9 s on 4 vCPUs (AMD EPYC).", "r²SCAN single point (10 atoms, 64 k-points, spin-polarised): 2.2 min on 4 vCPUs (AMD EPYC).", "r²SCAN relaxation, 5 runs: from 9 s (10 atoms, 324 k-points, 7 steps) to 56 s (20 atoms, 162 k-points, spin-polarised, 9 steps) on 16 vCPUs, summing to 2.7 min.", "r²SCAN single point, 69 runs (10 atoms, light settings): from 14 s (507 k-points) to 86 s (507 k-points, spin-polarised) on 4 vCPUs, summing to 49 min.", "r²SCAN single point, 13 runs (spin-polarised): from 11 s (20 atoms, 196 k-points, light settings) to 35 s (20 atoms, 324 k-points) on 16 vCPUs, summing to 3.6 min.", "r²SCAN single point with band energies (10 atoms, 676 k-points, bands at 169 k-points, spin-polarised): 12 s on 16 vCPUs (AMD EPYC).", "Together these used 5.2 vCPU-hours."]}}